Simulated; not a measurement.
{"formula": "RbTc2F11", "space_group": "Ibam", "property": "electric field gradients and quadrupole couplings", "method": {"name": "r²SCAN", "program": "dft", "known_error": "In our tests on 74 crystals, none a known magnet or with a U, 83 quadrupole couplings lay typically 10% from the measured ones, but small ones can be far off, and in four salts with nearly degenerate d orbitals Fe's Mössbauer splittings were mostly 1.6 to 3 times too large."}, "notes": ["The gradients are for atoms at rest. Vzz is the tensor's principal value of largest size. A coupling is the size of eQVzz/h, for the isotope's tabulated quadrupole moment Q (Stone, IAEA, INDC(NDS)-0833, 2021). A site's number counts its element's sites in the structure's order.", "The gradients are those of the magnetic state, whose order, uneven filling of the orbitals or slight distortion can give a site a gradient or an asymmetry that the structure's symmetry forbids. Where it makes a site's atoms differ, the largest is given. An NQR line leaves out the hyperfine field of that order, which would split it.", "The remaining notes are on the crystal's structure and ground state.", "r²SCAN can choose the wrong magnetic order, or give one to a crystal that really has none."], "caution": "Some of these results are doubtful; see the notes after them.", "structure": {"cell": {"a": 9.195, "b": 9.851, "c": 11.071}, "sites": [["Rb", "4a", 0, 0, 0.25], ["Tc", "8j", 0.1244, 0.3315, 0], ["F", "4d", 0.5, 0, 0], ["F", "8j", 0.2673, 0.6723, 0], ["F", "16k", 0.0064, 0.2586, 0.1188], ["F", "16k", 0.241, 0.4089, 0.118]], "relaxed_in": "r²SCAN", "starting_structure": "a calculated one from the Alexandria database"}, "values": {"sites": {"Rb": {"Vzz_1e21_V_per_m2": 2.67, "asymmetry": 0.8, "Vzz_axis": "along c", "isotope": "87Rb", "quadrupole_coupling_size_MHz": 8.61, "highest_NQR_line_MHz": 4.75}, "Tc": {"Vzz_1e21_V_per_m2": -8.77, "asymmetry": 0.04, "isotope": "99Tc", "quadrupole_coupling_size_MHz": 27.3, "highest_NQR_line_MHz": 4.56}, "F1": {"Vzz_1e21_V_per_m2": 16.1, "asymmetry": 0.03}, "F2": {"Vzz_1e21_V_per_m2": 14.6, "asymmetry": 0.03}, "F3": {"Vzz_1e21_V_per_m2": 8.46, "asymmetry": 0.99}, "F4": {"Vzz_1e21_V_per_m2": 8.77, "asymmetry": 0.93}}}, "ground_state": {"method": "r²SCAN", "program": "dft", "energy_above_hull_meV_per_atom": 0, "magnetic_order": "antiferromagnetic"}, "notes_on_the_results": {"notes": ["Where the asymmetry is near 1, Vzz's sign and axis say little.", "The remaining notes are on the crystal's structure and ground state.", "The crystal's relaxation moved far from the starting structure.", "Without a U, the gap in r²SCAN of a compound with moments on an open d shell can be several times too narrow."]}, "run_times": {"this_property": ["r²SCAN single point with electric field gradients (28 atoms, 96 k-points, spin-polarised): 32 s on 16 vCPUs (AMD EPYC)."]}}